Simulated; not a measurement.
{"formula": "WFe4Pt", "space_group": "F-43m", "property": "band gap", "method": {"name": "HSE06, without phonons or spin–orbit coupling", "program": "dft", "known_error": "In our tests HSE06 closed several narrow gaps, of up to 0.3 eV, and an optical one of 0.75 eV. A zero can also be false where the real crystal has a lower symmetry."}, "notes": ["The remaining notes are on the crystal's structure and ground state.", "r²SCAN puts the magnetic metals Cr, Fe and Co too low in energy beside many of their compounds, so one that has been made can seem unstable, most of all where that element is among its competing phases.", "The magnetic orders were compared without spin–orbit coupling, which is strong on W, and can change which is lowest.", "r²SCAN can give a metal moments that are too large, or that the real one lacks, and can choose the wrong order."], "structure": {"cell": {"a": 6.724}, "sites": [["W", "4a", 0, 0, 0], ["Fe", "16e", 0.6258, 0.6258, 0.6258], ["Pt", "4c", 0.25, 0.25, 0.25]], "relaxed_in": "r²SCAN", "starting_structure": "a calculated one from the Alexandria database"}, "values": {"band_gap_eV": 0.0}, "ground_state": {"method": "r²SCAN", "program": "dft", "energy_above_hull_meV_per_atom": 148, "band_gap_eV": 0.0, "band_gap_with_spin_orbit_eV": 0.0, "magnetic_order": "ferrimagnetic"}, "notes_on_the_results": {"notes": ["Neither spin has a gap at the Fermi level in HSE06."]}, "run_times": {"this_property": ["HSE06 single point with band energies (6 atoms, 6×6×6 k-mesh, bands at 6 k-points, spin-polarised): 50 s on 16 vCPUs (AMD EPYC).", "HSE06 single point (6 atoms, 6×6×6 k-mesh, spin-polarised): 27 s on 16 vCPUs (AMD EPYC).", "Together these used 21 vCPU-minutes."]}}